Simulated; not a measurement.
{"subject": "Diffusion of one Cu adatom on bare cubic TaN(100), distorted", "series": ["Adatoms on bare cubic TaN(100), distorted, in which the adatom changes", "Cu adatoms on bare faces of compounds and semiconductors, in which the substrate changes"], "substrate": "The cell has Ta₄₈N₄₈ and one adatom, in 12.41 × 12.41 Å at 90°, and is 20.4 Å high. The slab was cut from the bulk crystal, with 3 atomic layers. The lowest is held at the bulk's places. The best arrangements from annealing with the learned potential PET-MAD-S were at most 0.01 eV lower in DFT. Its lattice constants are r²SCAN+rVV10's. Real cubic TaN has vacancies. This perfect, thin slab distorts, which in r²SCAN+rVV10 lifts one top N in four and lowers the energy by about 0.17 eV for each top Ta. That pattern is this cell's, not a measured one, and another functional or an adsorbate can change it. The clean slab was relaxed in each semilocal method, also from one random shake, which found nothing lower by over 0.02 eV.", "method": {"rev-vdW-DF2": "Plane-wave PAW in the DFT code, with a cutoff of 510 eV (the middle of a smooth one), 3 × 3 k-points centred on Γ, Gaussian smearing of 0.15 eV extrapolated to zero, and a dipole correction. Sites and saddles were run without spin, unless a test of each found a lower magnetic state. Each site and saddle is converged to 0.03 eV/Å on DFT's own forces, and each saddle's DFT curvature along its path is negative or nearly zero, unless a doubt says otherwise. Forces had an SCF tolerance of 1e-6 eV an atom, which is looser than the default. Each energy had the default, and the program's search for lower electronic states. In a magnetic slab that search keeps the order of the slab's moments.", "r²SCAN+rVV10": "Converged in the same way in the same cell, with a cutoff of 510 eV. rev-vdW-DF2's points didn't give its barriers, so it had a search of its own, from those paths.", "RPBE": "Converged in the same way in the same cell, with a cutoff of 510 eV. rev-vdW-DF2's points didn't give its barriers, so it had a search of its own, from those paths.", "search": "The learned potential PET-MAD-S v1.6.0 and then PET-OMat-S v1.0.0, corrected to this case's 109 rev-vdW-DF2 points, proposed the structures. From 21 unlike places it found 7 sites and traced 10 paths between sites. Exchange with the surface's atoms isn't covered. Every energy here is DFT's, but which sites a saddle joins, and the stability of each point in other directions, rest on that corrected potential.", "left_out": "The energies have no zero-point or thermal part, and no spin–orbit coupling. The cell is neutral, and the surface has no defects but those named."}, "known_errors": ["Against 87 measured barriers on flat faces, mostly of metals, r²SCAN+rVV10's median error is 26% (0.08 eV), more often too high than too low, which misses our mark of 20%. Between cases that share an adatom or a substrate and differ by over 0.1 eV, it has the right order in 169 of 186 pairs, with a mean error of 47% of the mean difference. The measurements have errors too, and those of different laboratories sometimes differ severalfold. Only 9 of them aren't on metals (Ge(001), Si(001), TiO2(110), graphene), and there the median error is 31% (0.09 eV), or 26% in PBEsol.", "Against 26 measured adsorption energies of metal atoms, nearly all on metals, r²SCAN+rVV10's median error is 26% (0.53 eV; always guessing the measured median gives 15%), and it binds too strongly in 21. That misses our mark of 10%.", "A harder search from other starts, begun on another potential, was made for 19 random cases of this sort (4 slower ones, on the less symmetric faces above all, had not ended, and may do worse). It changed 1 of 18 barriers by over 0.03 eV (+0.12 eV), and 3 more had a value in only one of the searches. Rearranged structures are only met by chance, and it met one over 0.1 eV below the usual search's lowest in 4 of those cases. In one its lowest site was 0.1 eV (3%) lower.", "Thicker or wider slabs of this sort weren't tried with an adatom."], "meanings": "An adsorption energy is from the clean slab and the free atom, and is negative where the atom binds. A barrier for hopping is the highest saddle on the lowest route that was found from the adatom's lowest site to a copy of it, less that site's energy. A structure counts as rearranged, and not as a site, if an atom of the slab has left its place, or if the adatom lies over 2 Å below where it would touch the slab from above (by covalent radii).", "doubts": ["Some of these results are doubtful; see the notes after them."], "energies_eV": {"barrier for hopping, in the easiest direction": {"rev-vdW-DF2": 0.086, "r²SCAN+rVV10": 0.05, "RPBE": 0.071}, "barrier for hopping, in any other direction": {"rev-vdW-DF2": 0.228, "r²SCAN+rVV10": 0.289, "RPBE": 0.221}, "adsorption energy": {"rev-vdW-DF2": -2.26, "r²SCAN+rVV10": -2.455, "RPBE": -1.767}}, "agreement_between_methods": ["The barrier for hopping spans 0.036 eV among these 3 methods, or 52% of their mean size.", "The adsorption energy spans 0.688 eV among these 3 methods, or 32% of their mean size.", "They agree on the sign of each energy that more than one of them gives."], "rates_per_second": {"about": "At 25, 100, 250 and 400 °C, for crossing one copy of that saddle from the site that its barrier counts from, by transition-state theory with no tunnelling or recrossing. Every method takes rev-vdW-DF2's prefactors, which treat the adatom alone, on a held slab, as a quantum harmonic oscillator. The prefactors haven't been checked against measurements, and an error of 0.1 eV in a barrier changes a rate 49-fold at 25 °C and 5.6-fold at 400 °C.", "hopping, in the easiest direction": {"prefactor": "1.5e12, 1.5e12, 1.5e12, 1.5e12 (from vibrations of 1.4, 1.9 and 4.4 THz at the site, and 1.7 and 4.5 THz across the saddle)", "note": "The barrier is under 3 kT from 25 °C in r²SCAN+rVV10 and RPBE, and from 100 °C in rev-vdW-DF2. The motion is then no longer by separate hops, and the rate is only a scale.", "rev-vdW-DF2": "5.1e10, 1.0e11, 2.2e11, 3.3e11", "r²SCAN+rVV10": "2.1e11, 3.1e11, 4.8e11, 6.1e11", "RPBE": "9.2e10, 1.6e11, 3.0e11, 4.3e11", "fastest_over_slowest": "4.1, 3.1, 2.2, 1.9"}, "hopping, in any other direction": {"prefactor": "1.9e12, 1.9e12, 1.9e12, 1.9e12 (from vibrations of 1.4, 1.9 and 4.4 THz at the site, and 1.2 and 4.7 THz across the saddle)", "rev-vdW-DF2": "2.7e8, 1.6e9, 1.2e10, 3.8e10", "r²SCAN+rVV10": "2.5e7, 2.4e8, 3.2e9, 1.3e10", "RPBE": "3.6e8, 2.0e9, 1.4e10, 4.3e10", "fastest_over_slowest": "14, 8.3, 4.5, 3.2"}}, "routes_in_rev-vdW-DF2": {"barrier for hopping, in the easiest direction": "On the corrected potential the route has 4 moves, of 2.2, 2.0, 2.0 and 2.2 Å, and advances by (0.0, 6.2) Å.", "barrier for hopping, in any other direction": "On the corrected potential the route has 8 moves, of 2.3, 2.2, 2.2, 2.0, 2.2, 2.3, 2.0 and 2.2 Å, and advances by (12.4, 0.0) Å."}, "sites_and_saddles_in_rev-vdW-DF2": {"lowest site": {"nearest_neighbours_A": "2 Ta at 2.69", "height_over_the_clean_slab's_outermost_atom_A": 1.86, "most_displaced_atom_of_the_slab": "N, by 0.18 Å", "adatom's_Bader_charge_e": -0.28, "adatom's_Hirshfeld_moment_muB": 0.0, "change_in_the_work_function_eV": 0.1, "atoms_around_the_adatom_A": "Cu 0.00 0.00 0.00; Ta 0.25 1.43 -2.26; Ta 0.25 -1.44 -2.26; N -1.46 0.00 -2.32; N 1.89 0.00 -2.06; N 1.68 3.10 -1.99; N 1.68 -3.10 -1.99; N -1.38 3.10 -2.20; N -1.38 -3.11 -2.20; Ta -3.03 1.64 -2.36; Ta -3.03 -1.64 -2.36"}, "saddle of the hop in the easiest direction": {"energy_over_the_lowest_site_eV": 0.086, "nearest_neighbours_A": "1 N at 2.06, 1 Ta at 2.66, 1 Ta at 2.92, 1 Ta at 3.08", "height_over_the_clean_slab's_outermost_atom_A": 1.51, "most_displaced_atom_of_the_slab": "N, by 0.19 Å", "adatom's_Bader_charge_e": -0.19, "adatom's_Hirshfeld_moment_muB": 0.0, "change_in_the_work_function_eV": 0.25, "adatom's_rough_share_of_the_motion_along_the_path": 0.85, "atoms_around_the_adatom_A": "Cu 0.00 0.00 0.00; N -0.21 0.45 -2.00; Ta 1.50 -1.09 -1.91; Ta -1.79 -1.25 -1.94; Ta 1.49 1.86 -1.95; N -0.14 -2.73 -1.88; Ta -1.82 2.06 -1.97; N 3.05 0.40 -1.59; N -3.24 0.41 -1.69; N -0.15 3.51 -1.85; Ta 0.00 0.40 -4.14"}, "saddle of the hop in another direction": {"energy_over_the_lowest_site_eV": 0.228, "nearest_neighbours_A": "1 Ta at 2.53", "height_over_the_clean_slab's_outermost_atom_A": 2.02, "most_displaced_atom_of_the_slab": "N, by 0.20 Å", "adatom's_Bader_charge_e": -0.27, "adatom's_Hirshfeld_moment_muB": 0.0, "change_in_the_work_function_eV": 0.1, "adatom's_rough_share_of_the_motion_along_the_path": 0.96, "atoms_around_the_adatom_A": "Cu 0.00 0.00 0.00; Ta -0.83 -0.11 -2.39; N 0.68 1.50 -2.27; N 0.57 -1.76 -2.19; Ta 2.06 -0.19 -2.47; N -2.47 1.45 -2.36; N -2.51 -1.67 -2.37; Ta -0.85 3.01 -2.52"}, "other site 1": {"energy_over_the_lowest_site_eV": 0.015, "nearest_neighbours_A": "2 Ta at 2.70", "height_over_the_clean_slab's_outermost_atom_A": 1.78, "most_displaced_atom_of_the_slab": "N, by 0.14 Å", "adatom's_Bader_charge_e": -0.28, "adatom's_Hirshfeld_moment_muB": 0.0, "change_in_the_work_function_eV": 0.14, "atoms_around_the_adatom_A": "Cu 0.00 0.00 0.00; Ta -1.59 0.05 -2.18; Ta 1.60 -0.09 -2.18; N 0.02 1.61 -2.21; N -0.01 -1.65 -2.21; N 3.07 1.54 -1.90; N -3.14 1.53 -1.80; N -3.06 -1.58 -1.91; N 3.15 -1.57 -1.81; Ta -1.64 3.03 -2.26; Ta 1.65 -3.07 -2.26"}, "other site 2": {"energy_over_the_lowest_site_eV": 0.015, "nearest_neighbours_A": "2 Ta at 2.70", "height_over_the_clean_slab's_outermost_atom_A": 1.78, "most_displaced_atom_of_the_slab": "N, by 0.12 Å", "adatom's_Bader_charge_e": -0.28, "adatom's_Hirshfeld_moment_muB": 0.0, "change_in_the_work_function_eV": 0.14, "atoms_around_the_adatom_A": "Cu 0.00 0.00 0.00; Ta -1.60 0.05 -2.17; Ta 1.60 -0.09 -2.17; N 0.02 1.61 -2.21; N -0.02 -1.65 -2.21; N 3.06 1.54 -1.91; N -3.15 1.52 -1.79; N -3.06 -1.58 -1.91; N 3.15 -1.57 -1.79; Ta -1.65 3.02 -2.26; Ta 1.65 -3.06 -2.26"}}, "in_the_other_searches": {"r²SCAN+rVV10": {"lowest site": {"nearest_neighbours_A": "1 N at 2.05, 1 Ta at 2.64, 1 Ta at 2.70", "size_of_the_adatom's_moment_muB": 0.03}, "saddle of the easiest hop": {"nearest_neighbours_A": "1 N at 2.29, 1 Ta at 2.62, 1 Ta at 2.70", "size_of_the_adatom's_moment_muB": 0.04}}, "RPBE": {"lowest site": {"nearest_neighbours_A": "2 Ta at 2.74", "size_of_the_adatom's_moment_muB": 0.0}, "saddle of the easiest hop": {"nearest_neighbours_A": "1 Ta at 2.57", "size_of_the_adatom's_moment_muB": 0.0}}}, "clean_surface": {"work_function_eV": {"rev-vdW-DF2": 3.69, "r²SCAN+rVV10": 3.33, "RPBE": 3.24}, "top_layer's_d_band_centre_from_the_Fermi_level_eV": {"rev-vdW-DF2": {"Ta": 0.46}}, "largest_Hirshfeld_moment_of_an_atom_muB": {"rev-vdW-DF2": 0.0, "r²SCAN+rVV10": 0.34, "RPBE": 0.0}}, "free_atom": {"moment_muB": {"rev-vdW-DF2": 1.0, "r²SCAN+rVV10": 1.0, "RPBE": 1.0}}, "notes_on_the_results": {"doubts": ["At the saddle of the hop in the easiest direction the curvature along the estimated path is +0.13 eV/Å² in rev-vdW-DF2, so it may be a shallow dip beside a slightly higher saddle.", "The clean slab is magnetic in r²SCAN+rVV10 (up to 0.34 μB on an atom), but not in rev-vdW-DF2 and RPBE. That magnetism may be an error of the functional, which its values then carry."]}, "run_times": ["r²SCAN+rVV10 relaxation of a clean slab (96 atoms): 7,028 s on 16 vCPUs (AMD EPYC).", "rev-vdW-DF2 relaxation of a clean slab, 2 runs (96 atoms): 578 to 790 s each on 16 vCPUs (AMD EPYC).", "search for sites and paths on the learned potential PET-MAD-S v1.6.0 (97 atoms): 344 s on 8 vCPUs (AMD EPYC).", "rev-vdW-DF2 single points that steer the search in the DFT code, 14 runs (97 atoms): 106 to 398 s each on 16 vCPUs (AMD EPYC).", "search for sites and paths on the learned potential PET-OMat-S v1.0.0, corrected to the DFT points so far, 12 runs (97 atoms): 283 to 2,248 s each on 8 vCPUs (AMD EPYC).", "rev-vdW-DF2 points that settle a minimum, and its search for lower states, in the DFT code, 6 runs (97 atoms): 689 to 1,058 s each on 16 vCPUs (AMD EPYC).", "rev-vdW-DF2 points that settle a saddle, and its search for lower states, in the DFT code, 6 runs (97 atoms): 776 to 1,321 s each on 16 vCPUs (AMD EPYC).", "rev-vdW-DF2 single point of a clean slab, with the search for lower states, in the DFT code (96 atoms): 542 s on 16 vCPUs (AMD EPYC).", "rev-vdW-DF2 states of a free atom in the DFT code (1 atoms): 20 s on 8 vCPUs (AMD EPYC).", "rev-vdW-DF2 single points for the adatom's vibrations in the DFT code, 3 runs (97 atoms): 322 to 379 s each on 16 vCPUs (AMD EPYC).", "r²SCAN+rVV10 single point of a clean slab, with the search for lower states, in the DFT code (96 atoms): 89 s on one H100.", "r²SCAN+rVV10 states of a free atom in the DFT code (1 atoms): 30 s on 8 vCPUs (AMD EPYC).", "r²SCAN+rVV10 points that settle a saddle, and its search for lower states, in the DFT code, 4 runs (97 atoms): 1,409 to 4,008 s each on 32 vCPUs (AMD EPYC).", "r²SCAN+rVV10 points that settle a minimum, and its search for lower states, in the DFT code, 3 runs (97 atoms): 1,484 to 3,298 s each on 32 vCPUs (AMD EPYC).", "r²SCAN+rVV10 single points that steer the search in the DFT code, 16 runs (97 atoms): 806 to 1,942 s each on 16 vCPUs (AMD EPYC).", "search for sites and paths on the learned potential PET-OMat-S v1.0.0, corrected to the DFT points so far, 7 runs (97 atoms): 716 to 1,388 s each on 16 vCPUs (AMD EPYC, Intel Xeon).", "r²SCAN+rVV10 points that settle a minimum, and its search for lower states, in the DFT code, 2 runs (97 atoms): 3,924 to 4,312 s each on 16 vCPUs (AMD EPYC).", "r²SCAN+rVV10 points that settle a saddle, and its search for lower states, in the DFT code, 3 runs (97 atoms): 148 to 191 s each on one H100.", "r²SCAN+rVV10 points that settle a saddle, and its search for lower states, in the DFT code (97 atoms): 5,543 s on 16 vCPUs (AMD EPYC).", "r²SCAN+rVV10 single points that steer the search in the DFT code (97 atoms): 38 s on one H100.", "r²SCAN+rVV10 points that settle a minimum, and its search for lower states, in the DFT code, 5 runs (97 atoms): 114 to 210 s each on one H100.", "RPBE relaxation of a clean slab, 2 runs (96 atoms): 728 to 980 s each on 16 vCPUs (AMD EPYC).", "RPBE single point of a clean slab, with the search for lower states, in the DFT code (96 atoms): 894 s on 16 vCPUs (AMD EPYC).", "RPBE states of a free atom in the DFT code (1 atoms): 12 s on 8 vCPUs (AMD EPYC).", "RPBE points that settle a saddle, and its search for lower states, in the DFT code, 15 runs (97 atoms): 138 to 4,297 s each on 16 vCPUs (AMD EPYC, Intel Xeon).", "RPBE points that settle a minimum, and its search for lower states, in the DFT code, 8 runs (97 atoms): 1,568 to 4,305 s each on 16 vCPUs (AMD EPYC, Intel Xeon).", "RPBE single points that steer the search in the DFT code, 10 runs (97 atoms): 300 to 541 s each on 16 vCPUs (AMD EPYC, Intel Xeon).", "rev-vdW-DF2 points that settle a minimum, and its search for lower states, in the DFT code (97 atoms): 66 s on one H100.", "RPBE points that settle a minimum, and its search for lower states, in the DFT code (97 atoms): 96 s on one H100."]}